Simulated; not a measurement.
{"formula": "RbIn5S8", "space_group": "C2/m", "property": "point defect", "of": {"defect": "Mg on In's site", "site": ["In", "2d", 0, 0.5, 0.5]}, "method": {"name": "HSE06 supercell at one k-point, with the atoms held where r²SCAN left them after a search in PBEsol, and corrected for its size", "program": "VASP 6.6.1, with our DFT code for the band gap and the permittivities, and pydefect 0.10.1 for the correction"}, "notes": ["Charges from +1 to −1 were calculated, in a supercell of 56 atoms whose images lie 11.2 Å apart. There, at one mean-value k-point, away from Γ, VASP relaxed twelve defect structures with PBEsol, and then, with r²SCAN, the best at each charge that the defect held. A relaxation stops, often at its first step in the second functional, once it is predicted to gain under 4 meV more in the first or 8 meV in the second, and that gain is counted. One that runs out of steps may have up to 50 meV left. The size correction (after Kumagai and Oba) uses a static permittivity of 16 to 29 by axis. Of three sites it is on the one that is lowest at a charge of −1, by 0.01 and 0.06 eV in PBEsol. Its other charges were started only there, and on another site its levels may differ.", "This Mg has no valence electron left to give once the defect's charge is −1, so at +1 the further holes are on the host's atoms. Only the nearest neighbours are listed, so longer bonds may be left out.", "The remaining notes are on the crystal's structure and ground state.", "The gap in r²SCAN is typically 20 to 30% too narrow, by our tests."], "values": {"host_band_gap_eV": 2.33, "stable_charges": [1, -1], "transition_levels": [{"charges": "+1/-1", "above_valence_band_eV": 0.54, "below_conduction_band_eV": 1.79}]}, "structure": {"cell": {"a": 19.122, "b": 3.883, "c": 9.346, "beta": 103.11}, "sites": [["Rb", "2a", 0, 0, 0], ["In", "2d", 0, 0.5, 0.5], ["In", "4i", 0.1484, 0, 0.4224], ["In", "4i", 0.2111, 0, 0.8389], ["S", "4i", 0.0837, 0, 0.6313], ["S", "4i", 0.2634, 0, 0.3469], ["S", "4i", 0.3345, 0, 0.0209], ["S", "4i", 0.4264, 0, 0.705]], "relaxed_in": "r²SCAN", "starting_structure": "a calculated one from the Materials Project"}, "ground_state": {"method": "r²SCAN", "program": "our DFT code", "energy_above_hull_meV_per_atom": 0, "magnetic_order": "none"}, "notes_on_the_results": {"notes": ["VASP then ran HSE06 on three of the defect's structures and on the perfect cell, with the atoms held. Those are the states that were stable in r²SCAN or might become so, and the hybrid hasn't tested any other charge. The valence-band top is the perfect cell's highest level, moved by r²SCAN's step from its k-point to the true top, and the gap of 2.3 eV is HSE06's by our DFT code.", "As the Fermi level rises through the gap, the defect's charge goes from +1 to −1. (+1/−1) lies 0.54 eV above the valence-band top and 1.79 eV below the conduction-band bottom. It takes more than one electron at once (negative U), and there the charge 0 lies 0.51 eV higher by a hydrogen-like estimate.", "Counting from the valence-band top, the study from r²SCAN's energies, in the same gap, has (+1/−1) at 0.46 eV.", "At a charge of −1, it has 6 S at 2.61 Å, where In had 6 S at 2.63 Å. At a charge of +1, it has 6 S at 2.46 to 2.65 Å, where In had 6 S at 2.63 Å, and lies 0.4 Å off the site, and one S atom has moved 1.0 Å off its site, and two S have formed a bond of 2.15 Å."], "on_the_method": {"known_error": "Only two deep acceptors' levels were checked, which were 0.06 and 0.13 eV deeper than measured."}}, "run_times": {"this_property": ["Our DFT code, r²SCAN single point (14 atoms, 24 k-points): 11 s on 4 vCPUs (Intel Xeon).", "Our DFT code, HSE06 single point with band energies (14 atoms, 36 k-points, bands at 3 k-points): 2.3 min on 16 vCPUs (Intel Xeon).", "Our DFT code, r²SCAN single point with band energies (14 atoms, 60 k-points, bands at 4 k-points): 16 s on 4 vCPUs (Intel Xeon).", "Our DFT code, r²SCAN DFPT Γ-point phonons, permittivity and Born charges with their ground state (14 atoms, 60 k-points, further k-points of its own for the field's response): 54 s on 16 vCPUs (AMD EPYC).", "Our DFT code, r²SCAN DFPT Γ-point phonons with their ground state (14 atoms, 192 k-points): 65 s on 16 vCPUs (AMD EPYC).", "pydefect, finite-size charge corrections, 19 runs: 2 to 3 s each on 4 vCPUs, summing to 42 s.", "Its runs, timed or not, include those on the perfect crystal, and the semilocal search for the defect's structures."]}}